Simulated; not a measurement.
{"material": "Ir(001) on SiO₂(100) (rutile structure)", "family": "metal films on oxides and halides", "design": {"metal": "Ir(001)", "substrate": "r-SiO2(100)"}, "interface": "Ir(001) on SiO₂(100) (rutile structure)", "metal_structure": "fcc", "model": "A clean film on a clean face, at 0 K. It is strained to a common cell with at least six of its atoms to a layer, and never to a smaller one or a multiple of that, even where the two lattices match, so it usually meets the face at many different sites. The work of adhesion is the work to part them, or twice the metal's surface energy if that is less. The contact angle follows from it by the Young–Dupré equation.", "method": "r²SCAN+rVV10 with PAW at 450 eV, in the DFT code. The learned potential PET-MAD searched for the face's reconstruction and the film's placing, and DFT relaxed the lowest that it found, with the ceramic's lower half held and the film's outer layers rigid. There is no dipole correction. Each material's crystal and surface energy, and an insulator's band edges, were calculated once beforehand, and aren't among this design's timed runs.", "check_against_measurements": {"summary": "The work of adhesion was compared with published wetting, mostly read at second hand (Harding 1970, Ogino 1973, Li 1992, Gladkikh 2015, and others). Nearly all is of liquid drops, whose works were divided by 0.78, the median ratio of the liquids' measured tensions to the calculated surface energies. On 46 pairs, changes were 0.73 J/m² off, against 0.84 for predicting none, but changes of substrate alone were no better than predicting none, and Fe, Co and Ni on silica came out about 1 J/m² too low. So the least change is supported only for a change of metal. A single contact angle, fitted to all pairs, does better, at 0.60. Pairs that reacted in the laboratory were left out, though some are allowed here, such as Ti on MgO. The angle was not scored, and the height and the barrier are unchecked. Three pairs that were found later, on Y₂O₃ and BaTiO₃, were missed by 0.4 to 0.6 J/m², and leave those figures nearly as they are. Only 16 of the listed crystals were compared, so the rest are unchecked, as are films of Sb, Bi and compounds.", "properties": {"work of adhesion": {"bar": "missed, with an error in a change of 0.73 J/m² where at most 0.45 was allowed, and 73% of signs right where 80% were needed", "least_change_taken_as_resolved": "0.8 J/m²"}}, "failed": {"a work of adhesion's change between two substrates": "an error in a change of 0.68 J/m², against a bar of 0.45 and 0.60 for predicting no change"}}, "caution": "Some of these results are doubtful; see the notes after them.", "work_of_adhesion_J_per_m2": 0.4, "work_to_part_J_per_m2": 0.4, "work_to_part_before_sides_relax_J_per_m2": 0.4, "work_to_part_by_PET_MAD_J_per_m2": 0.06, "given_back_as_sides_relax_J_per_m2": {"film": 0.0, "ceramic": 0.0}, "contact_angle_degrees": 153, "metal_surface_energy_J_per_m2": 3.55, "ceramic_surface_energy_mean_of_both_faces_J_per_m2": 1.63, "in_the_top_angstrom_of_a_cell_of_the_bare_face": "1 O and 1 Si", "area_angstrom2": 66.8, "film_principal_strains": [-0.026, -0.0665], "angle_as_laid_between_film_shortest_in_plane_bond_and_face_shortest_repeat_degrees": 19.2, "k_mesh": [3, 3, 1], "electron_barrier_with_HSE06_edges_eV": 3.35, "ceramic_HSE06_gap_on_its_mesh_eV": 7.74, "barrier_range_over_the_middle_atoms_eV": 0.05, "barrier_definition": "The bulk's HSE06 conduction edge, lined up on the electrostatic potential at the slab's middle atoms, less the slab's r²SCAN+rVV10 Fermi level. The range is the span of those atoms' line-ups. That span is between single sites of a thin, relaxed slab, and isn't the mean's error. In 173 test designs the innermost atoms alone moved the mean by at most about 0.25 eV.", "bulk_HSE06_and_r2SCAN_edges_seconds_on_16_CPUs": 4, "crystals": ["SiO₂ is indexed in P42/mnm, with a = 4.175 Å, c = 2.668 Å, as DFT relaxed it. It started from the Crystallography Open Database's entry 9005796, which PET-MAD relaxed first."], "structure_relaxed_by_PET_MAD": {"cell_angstrom": [[0.0, 8.004, 0.0], [-8.351, 0.0, 0.0], [0.0, 0.0, 28.197]], "elements": ["O", "O", "O", "O", "O", "O", "Si", "Si", "Si", "Si", "Si", "Si", "O", "O", "O", "O", "O", "O", "O", "O", "O", "O", "O", "O", "Si", "Si", "Si", "Si", "Si", "Si", "O", "O", "O", "O", "O", "O", "O", "O", "O", "O", "O", "O", "Si", "Si", "Si", "Si", "Si", "Si", "O", "O", "O", "O", "O", "O", "O", "O", "O", "O", "O", "O", "Si", "Si", "Si", "Si", "Si", "Si", "O", "O", "O", "O", "O", "O", "Ir", "Ir", "Ir", "Ir", "Ir", "Ir", "Ir", "Ir", "Ir", "Ir", "Ir", "Ir", "Ir", "Ir", "Ir", "Ir", "Ir", "Ir", "Ir", "Ir", "Ir", "Ir", "Ir", "Ir", "Ir", "Ir", "Ir", "Ir", "Ir", "Ir", "Ir", "Ir", "Ir", "Ir", "Ir", "Ir", "Ir", "Ir", "Ir", "Ir"], "positions_angstrom": [[-3.599, 1.332, 5.5], [-7.774, 1.332, 5.5], [-3.599, 4.0, 5.5], [-7.774, 4.0, 5.5], [-3.599, 6.668, 5.5], [-7.774, 6.668, 5.5], [-8.251, 8.002, 6.406], [-4.075, 8.002, 6.406], [-8.251, 2.666, 6.406], [-4.075, 2.666, 6.406], [-8.251, 5.334, 6.406], [-4.075, 5.334, 6.406], [-0.924, 1.333, 7.15], [-5.099, 1.333, 7.15], [-0.924, 4.001, 7.15], [-5.099, 4.001, 7.15], [-0.924, 6.669, 7.15], [-5.099, 6.669, 7.15], [-2.939, 8.003, 7.694], [-7.115, 8.003, 7.694], [-2.939, 2.667, 7.694], [-7.115, 2.667, 7.694], [-2.939, 5.335, 7.694], [-7.115, 5.335, 7.694], [-2.08, 1.334, 8.477], [-6.256, 1.334, 8.477], [-2.08, 4.002, 8.477], [-6.256, 4.002, 8.477], [-2.08, 6.67, 8.477], [-6.256, 6.67, 8.477], [-1.277, 0.0, 9.29], [-5.452, 0.0, 9.29], [-1.277, 2.668, 9.29], [-5.452, 2.668, 9.29], [-1.277, 5.336, 9.29], [-5.452, 5.336, 9.29], [-3.363, 1.334, 9.792], [-7.538, 1.334, 9.792], [-3.363, 4.002, 9.792], [-7.539, 4.001, 9.792], [-3.363, 6.67, 9.791], [-7.539, 6.669, 9.792], [-8.357, 8.003, 10.575], [-4.182, 8.004, 10.575], [-8.357, 2.668, 10.576], [-4.181, 2.668, 10.576], [-8.357, 5.335, 10.576], [-4.181, 5.336, 10.575], [-0.869, 1.334, 11.375], [-5.044, 1.335, 11.375], [-0.869, 4.001, 11.377], [-5.044, 4.003, 11.375], [-0.869, 6.67, 11.375], [-5.045, 6.67, 11.374], [-3.029, 8.004, 11.932], [-7.205, 8.004, 11.933], [-3.03, 2.669, 11.933], [-7.204, 2.668, 11.933], [-3.029, 5.336, 11.933], [-7.205, 5.336, 11.932], [-2.009, 1.334, 12.65], [-6.183, 1.335, 12.649], [-2.01, 4.002, 12.652], [-6.184, 4.004, 12.648], [-2.01, 6.67, 12.648], [-6.185, 6.672, 12.648], [-1.525, 8.002, 13.58], [-5.698, 8.006, 13.577], [-1.524, 2.667, 13.58], [-5.7, 2.67, 13.58], [-1.525, 5.335, 13.579], [-5.704, 5.338, 13.58], [-3.326, 12.06, 16.844], [-2.493, 9.657, 16.849], [-1.659, 7.252, 16.845], [-0.822, 12.852, 16.84], [-5.832, 11.263, 16.842], [-4.999, 8.858, 16.844], [-4.163, 6.456, 16.846], [0.015, 10.454, 16.846], [-7.505, 8.056, 16.847], [-6.667, 13.665, 16.849], [-2.494, 13.663, 18.785], [-1.66, 11.261, 18.788], [-0.825, 8.858, 18.789], [0.011, 6.457, 18.786], [-5.0, 12.86, 18.787], [-4.166, 10.459, 18.784], [-3.33, 8.06, 18.786], [-7.505, 12.061, 18.785], [-6.671, 9.661, 18.787], [-5.835, 7.26, 18.79], [-3.332, 12.062, 20.78], [-2.496, 9.66, 20.78], [-1.662, 7.259, 20.78], [-0.826, 12.862, 20.78], [-5.837, 11.261, 20.78], [-5.002, 8.86, 20.78], [-4.167, 6.459, 20.78], [0.009, 10.461, 20.78], [-7.507, 8.06, 20.78], [-6.672, 13.662, 20.78], [-2.497, 13.662, 22.697], [-1.662, 11.261, 22.697], [-0.826, 8.86, 22.697], [0.009, 6.459, 22.697], [-5.002, 12.862, 22.697], [-4.167, 10.461, 22.697], [-3.332, 8.06, 22.697], [-7.507, 12.062, 22.697], [-6.672, 9.66, 22.697], [-5.837, 7.259, 22.697]]}, "structure_relaxed_by_DFT": {"cell_angstrom": [[0.0, 8.004, 0.0], [-8.351, 0.0, 0.0], [0.0, 0.0, 28.197]], "elements": ["O", "O", "O", "O", "O", "O", "Si", "Si", "Si", "Si", "Si", "Si", "O", "O", "O", "O", "O", "O", "O", "O", "O", "O", "O", "O", "Si", "Si", "Si", "Si", "Si", "Si", "O", "O", "O", "O", "O", "O", "O", "O", "O", "O", "O", "O", "Si", "Si", "Si", "Si", "Si", "Si", "O", "O", "O", "O", "O", "O", "O", "O", "O", "O", "O", "O", "Si", "Si", "Si", "Si", "Si", "Si", "O", "O", "O", "O", "O", "O", "Ir", "Ir", "Ir", "Ir", "Ir", "Ir", "Ir", "Ir", "Ir", "Ir", "Ir", "Ir", "Ir", "Ir", "Ir", "Ir", "Ir", "Ir", "Ir", "Ir", "Ir", "Ir", "Ir", "Ir", "Ir", "Ir", "Ir", "Ir", "Ir", "Ir", "Ir", "Ir", "Ir", "Ir", "Ir", "Ir", "Ir", "Ir", "Ir", "Ir"], "positions_angstrom": [[-3.599, 1.332, 5.5], [-7.774, 1.332, 5.5], [-3.599, 4.0, 5.5], [-7.774, 4.0, 5.5], [-3.599, 6.668, 5.5], [-7.774, 6.668, 5.5], [-8.251, 8.002, 6.406], [-4.075, 8.002, 6.406], [-8.251, 2.666, 6.406], [-4.075, 2.666, 6.406], [-8.251, 5.334, 6.406], [-4.075, 5.334, 6.406], [-0.924, 1.333, 7.15], [-5.099, 1.333, 7.15], [-0.924, 4.001, 7.15], [-5.099, 4.001, 7.15], [-0.924, 6.669, 7.15], [-5.099, 6.669, 7.15], [-2.939, 8.003, 7.694], [-7.115, 8.003, 7.694], [-2.939, 2.667, 7.694], [-7.115, 2.667, 7.694], [-2.939, 5.335, 7.694], [-7.115, 5.335, 7.694], [-2.08, 1.334, 8.477], [-6.256, 1.334, 8.477], [-2.08, 4.002, 8.477], [-6.256, 4.002, 8.477], [-2.08, 6.67, 8.477], [-6.256, 6.67, 8.477], [-1.277, 0.0, 9.29], [-5.452, 0.0, 9.29], [-1.277, 2.668, 9.29], [-5.452, 2.668, 9.29], [-1.277, 5.336, 9.29], [-5.452, 5.336, 9.29], [-3.36, 1.336, 9.78], [-7.536, 1.333, 9.779], [-3.36, 4.004, 9.781], [-7.536, 4.001, 9.778], [-3.36, 6.671, 9.78], [-7.536, 6.669, 9.779], [-8.348, 8.002, 10.582], [-4.173, 8.007, 10.584], [-8.348, 2.667, 10.582], [-4.173, 2.671, 10.584], [-8.348, 5.334, 10.582], [-4.173, 5.339, 10.584], [-0.862, 1.331, 11.359], [-5.039, 1.341, 11.362], [-0.863, 4.0, 11.358], [-5.038, 4.008, 11.362], [-0.863, 6.668, 11.359], [-5.038, 6.676, 11.362], [-3.021, 8.005, 11.923], [-7.198, 8.006, 11.923], [-3.022, 2.669, 11.925], [-7.197, 2.67, 11.92], [-3.021, 5.337, 11.925], [-7.198, 5.338, 11.92], [-1.995, 1.326, 12.656], [-6.174, 1.351, 12.656], [-1.994, 3.993, 12.656], [-6.176, 4.02, 12.654], [-1.996, 6.661, 12.655], [-6.173, 6.688, 12.656], [-1.499, 7.993, 13.557], [-5.673, 8.025, 13.554], [-1.491, 2.658, 13.551], [-5.683, 2.689, 13.56], [-1.492, 5.326, 13.554], [-5.68, 5.355, 13.557], [-3.33, 12.062, 16.61], [-2.498, 9.665, 16.612], [-1.66, 7.262, 16.606], [-0.822, 12.857, 16.6], [-5.832, 11.262, 16.602], [-4.994, 8.855, 16.607], [-4.158, 6.455, 16.609], [0.014, 10.455, 16.604], [-7.505, 8.06, 16.606], [-6.67, 13.668, 16.604], [-2.492, 13.663, 18.537], [-1.657, 11.262, 18.539], [-0.822, 8.861, 18.541], [0.013, 6.458, 18.536], [-5.0, 12.86, 18.538], [-4.165, 10.459, 18.54], [-3.328, 8.059, 18.54], [-7.505, 12.061, 18.533], [-6.67, 9.659, 18.538], [-5.834, 7.258, 18.54], [-3.328, 12.061, 20.56], [-2.493, 9.66, 20.56], [-1.658, 7.258, 20.56], [-0.823, 12.861, 20.56], [-5.834, 11.26, 20.56], [-4.998, 8.859, 20.56], [-4.163, 6.458, 20.56], [0.012, 10.46, 20.56], [-7.504, 8.059, 20.56], [-6.669, 13.662, 20.56], [-2.493, 13.661, 22.477], [-1.658, 11.26, 22.477], [-0.823, 8.859, 22.477], [0.012, 6.458, 22.477], [-4.998, 12.861, 22.477], [-4.163, 10.46, 22.477], [-3.328, 8.059, 22.477], [-7.504, 12.061, 22.477], [-6.669, 9.66, 22.477], [-5.834, 7.258, 22.477]]}, "notes_on_the_results": {"known_limit": "The work to part is the strained film's, while the metal's surface energy is the unstrained one. The contact angle, the cap on the work of adhesion and any interface energy therefore mix the two, and may be biased where the strain changes the film's area by over 5%, as it does in this cell. The size of that bias wasn't calculated. "}, "run_times": ["search of a film's placings with PET-MAD (112 atoms): 61 s on 16 vCPUs (AMD EPYC).", "r²SCAN+rVV10 relaxation of a slab, 5 runs (40 to 112 atoms): 31 to 313 s each on 16 vCPUs (AMD EPYC, Intel Xeon).", "r²SCAN+rVV10 levels of a slab (112 atoms): 63 s on 16 vCPUs (AMD EPYC)."]}